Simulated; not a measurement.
{"formula": "Hf4MnIr2", "space_group": "R-3m", "property": "optical response and colour of a metal", "method": {"name": "r²SCAN", "program": "dft", "known_error": "In our tests on 21 metals, its reflectance near 633 nm missed the measured one by 4 percentage points in the median, but by 19 to 28 in copper, TiN and AuAl₂, and in an earlier test by 38 in VN."}, "notes": ["The spectrum is that of independent particles, without local fields or spin–orbit coupling. The free electrons' damping isn't calculated, but taken as 0.1 eV. The transitions between bands are smeared by 0.1 eV, and their lifetimes, which would smooth peaks and dips, are left out.", "A reflectance is a flat surface's at normal incidence, and the colour is that of its mirror reflection in daylight. They and ε are means over polarisations. The film is free-standing and has that mean ε, and the sunlight is AM1.5G. The sphere is far smaller than the wavelength, and a value for a range is a mean over photon energy. The dip is the lowest clear local minimum from 390 to 750 nm, and its place is only rough.", "The lowest plasmon is taken as the first energy at which ε₁ rises through zero with an ε₂ under 2, or under 5 if that zero is sharp. The strongest peak of energy loss can lie far higher. Over 8 eV ε₁ often grazes zero, so the plasmon can be many eV wide, and another zero could have counted. Its energy hasn't been tested against measurement."], "values": {"unscreened_plasma_energy_of_free_electrons_eV": 4.27, "least_unscreened_plasma_energy_over_polarisations_eV": 4.07, "polarisation_of_plasmon_and_onset": "none, as they are those of the mean ε", "lowest_plasmon_eV": 13.55, "interband_onset_eV": null, "reflectance_percent": {"450 nm": 49, "550 nm": 49, "633 nm": 45, "650 nm": 45}, "permittivity_at_633_nm": {"ε1": 11, "ε2": 17}, "dip_in_reflectance": {"wavelength_nm": 720, "reflectance_percent": 43}, "interband_ε2": {"0.5 eV": 22, "0.75 eV": 22, "1 eV": 18, "1.25 eV": 16, "1.5 eV": 17, "2 eV": 17, "3 eV": 17, "5 eV": 10}, "colour_CIELAB": {"L*": 75, "a*": -1, "b*": -1, "C*": 2}, "sunlight_absorbed_by_an_opaque_piece_percent": 50, "daylight_through_a_10_nm_film_percent": 23, "width_of_hyperbolic_range_eV": 0.0, "absorption_of_a_small_sphere_in_water_um2_per_um3": {"400 to 700 nm": 11, "700 to 1350 nm": 6.4}, "mean_interband_ε2_from_800_to_2500_nm": 19}, "structure": {"cell": {"a": 4.525, "c": 22.096}, "sites": [["Hf", "6c", 0, 0, 0.1251], ["Hf", "6c", 0, 0, 0.376], ["Mn", "3a", 0, 0, 0], ["Ir", "6c", 0, 0, 0.2505]], "relaxed_in": "r²SCAN", "starting_structure": "a calculated one from the Alexandria database"}, "ground_state": {"method": "r²SCAN", "program": "dft", "energy_above_hull_meV_per_atom": 58, "magnetic_order": "none"}, "notes_on_the_results": {"notes": ["The free electrons' plasma energy is 4.27 eV (4.4 across c and 4.1 along c). The mean ε₁ first rises through zero at 1.05 eV, but with an ε₂ of 19 that is too damped to count as a plasmon. The lowest zero that is sharp, or has little loss, is the plasmon at 13.55 eV.", "Up to 8 eV, the mean ε₂ of the transitions between bands has local peaks of 20 at 2.6 eV and 16 at 5.5 eV. It is already over 1 at 0.3 eV, the lowest energy that is looked at, so no onset is given. A clear window, in which it stays under 1 just above the plasmon, is looked for only where the plasmon lies under 5 eV.", "Between 0.5 and 5 eV, a small sphere of it in water absorbs with its most prominent peak at 4.52 eV, where its cross-section for each volume is 41 μm² per μm³ and ε is 0.79 + 9.0i for the polarisation that absorbs most. The sphere's plasmon needs ε₁ near −3.5 and a small ε₂.", "From 3.42 eV to 3.60 eV, ε₁ is negative for one polarisation and positive for another. But to count as hyperbolic it has to be larger in size than ε₂ in both, and no such range is 0.05 eV wide. Within that stretch it comes nearest at 3.44 eV, where ε is −0.37 + 13i across c and 0.33 + 13i along c."]}, "run_times": {"this_property": ["r²SCAN single point with independent-particle optics (7 atoms, 500 k-points, 151 bands, k·p interpolation between the k-points): 2.1 min on 4 vCPUs (AMD EPYC)."]}}